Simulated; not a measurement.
{"formula": "V6Mo5Pt", "space_group": "Immm", "property": "orbital make-up of the electronic states", "method": {"name": "r²SCAN, with Löwdin's projections of the states", "program": "our DFT code", "known_error": "In our tests on 61 crystals, our DFT code and VASP agreed within 0.05 eV on a centre and 1 point on a share nine times in ten, but another choice of orbitals often changes a share by 10 to 60% of itself, and typically moves a centre by 0.1 eV, or by 0.3 for an early metal's d and 0.7 for a metal's p."}, "notes": ["Our DFT code projects the states on free atoms' orbitals, made orthogonal by Löwdin's method, and our own script averages over energy, so counts and shares are approximate.", "A shell's centre is the mean energy of the middle 80% of its filled states, over all its element's atoms, and its marks are the means around their 10% and 90% points. Its count includes its share of the bonds, so a formally empty shell has one too.", "Energies are from the Fermi level, and states are counted down to −12 eV, or −17 for V 3d and Mo 4d. A shell may have gaps between its marks, so its centre is a mean and needn't be a level. Weight in a distant band can pull a mark far out, and the centre too.", "Densities of states are of both spins, and are converged to about 5%, except beside narrow peaks and in dips. Those at the Fermi level are averaged over about 0.1 eV, so beside a steep edge they take in its tail.", "The rest of the states lies in shells that aren't named, such as most elements' outer s, or in no orbital, as between the atoms. Most metals' empty p shells aren't projected on, so their neighbours' counts and shares take in part of that weight.", "These states are calculated without spin–orbit coupling, which would split Pt 5d."], "values": {"filled_shells": {"V 3d": {"electrons_per_atom": 3.8, "centre_eV": -1.93, "lower_mark_eV": -4.1, "upper_mark_eV": -0.6}, "Mo 4d": {"electrons_per_atom": 5.4, "centre_eV": -2.35, "lower_mark_eV": -4.2, "upper_mark_eV": -0.8}, "Pt 5d": {"electrons_per_atom": 8.8, "centre_eV": -4.68, "lower_mark_eV": -5.3, "upper_mark_eV": -2.4}}, "states_at_the_fermi_level_per_eV_per_atom": 0.49, "mean_states_per_eV_per_atom_in_ranges_from_the_fermi_level": {"−1.5 to 0 eV": 1.1, "−0.3 to 0 eV": 0.57, "0 to 0.3 eV": 0.47, "0 to 1.5 eV": 0.87}, "shares_at_the_fermi_level_percent": {"V 3d": 46, "Mo 4d": 33, "Pt 5d": 4, "the rest": 16}, "states_at_the_fermi_level_per_eV_per_atom_of_its_element": {"V 3d": 0.45, "Mo 4d": 0.39, "Pt 5d": 0.24}}, "structure": {"cell": {"a": 4.317, "b": 6.096, "c": 12.977}, "sites": [["V", "4g", 0, 0.2405, 0], ["V", "8l", 0, 0.2541, 0.3307], ["Mo", "2b", 0, 0.5, 0.5], ["Mo", "4i", 0, 0, 0.1676], ["Mo", "4j", 0.5, 0, 0.3373], ["Pt", "2c", 0.5, 0.5, 0]], "relaxed_in": "r²SCAN", "starting_structure": "a calculated one from the Alexandria database"}, "ground_state": {"method": "r²SCAN", "program": "our DFT code", "energy_above_hull_meV_per_atom": 4, "magnetic_order": "none"}, "notes_on_the_results": {"notes": ["Within 1.5 eV of the Fermi level the density of states, per eV and atom and averaged over about 0.1 eV, is highest (1.53) at −0.90 eV. Within 1.5 eV of the Fermi level it is lowest (0.45) at +0.10 eV."]}, "run_times": {"this_property": ["Our DFT code, r²SCAN single point with density of states (12 atoms, 9×9×9 k-mesh, 16×16×16 k-mesh for the density of states): 62 s on 16 vCPUs (AMD EPYC)."]}}